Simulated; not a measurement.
{"series": "Capture at the levels of Ca_Al–H_i in wurtzite AlN", "what_changes": "the charge", "about": "These values are gathered from the members' own records, and the series may have further members that aren't given here. A pair of members is compared in the methods that have both. The methods disagree on it if two put it in opposite orders, each by more than any stated margin, and it's otherwise too close to tell if one is within that margin. Signs are counted likewise. A percentage is null where the mean size is within the margin. Agreement between methods doesn't show that they're right.", "quantities": [{"quantity": "the level above the valence band, in eV", "methods_and_checks": ["DFT, in supercells of 120 to 224 sites, with the screened hybrid HSE06, r²SCAN with 1/ε∞ of exact exchange (DD-r²SCAN), the middle-range hybrid HISS and plain r²SCAN. Each has its own band edges and its own curves, along the line between the two charges' minima. A small v is a vacancy. HSE06's levels passed their lab check, missing 55 measured ones, mostly in Si, Ge and GaN, by 0.13 eV on average (10% of the gap), while HISS's and r²SCAN's failed it. HSE06's differences within a host missed by 0.14 eV, nearly their own mean size, its only three in oxides were about 0.4 eV too shallow, and no gate oxide or silicon nitride was checked."], "members": [{"member": "(+1/0)", "note": "Its own record has further notes.", "HSE06": 0.49, "DD-r²SCAN": 1.03, "HISS": 0.93, "r²SCAN": 0.05}, {"member": "(0/-1)", "note": "-1 is never the stable charge. Its own record has further notes.", "HSE06": 5.54, "DD-r²SCAN": 6.04, "HISS": 6.18, "r²SCAN": 4.83}, {"member": "(-1/-2)", "note": "-1 is never the stable charge. Its own record has further notes.", "HSE06": 2.82, "DD-r²SCAN": 3.31, "HISS": 3.21, "r²SCAN": 2.32}], "agreement": {"margin": 0.03, "all methods": {"on_each_member's_sign": {"agree": 3, "disagree": 0}, "on_each_pair's_order": {"agree": 3, "disagree": 0}}, "DD-r²SCAN against HSE06": {"on_each_member's_sign": {"agree": 3, "disagree": 0}, "on_each_pair's_order": {"agree": 3, "disagree": 0}, "mean_difference": 0.51, "mean_absolute_difference_as_percent_of_the_mean_size": 17.3}, "HISS against HSE06": {"on_each_member's_sign": {"agree": 3, "disagree": 0}, "on_each_pair's_order": {"agree": 3, "disagree": 0}, "mean_difference": 0.49, "mean_absolute_difference_as_percent_of_the_mean_size": 16.6, "mean_absolute_difference_in_changes_between_members_as_percent_of_their_mean_size": 5.0}, "r²SCAN against HSE06": {"on_each_member's_sign": {"agree": 3, "disagree": 0}, "on_each_pair's_order": {"agree": 3, "disagree": 0}, "mean_difference": -0.55, "mean_absolute_difference_as_percent_of_the_mean_size": 18.6, "mean_absolute_difference_in_changes_between_members_as_percent_of_their_mean_size": 5.3}}}, {"quantity": "the mean of the two charges' relaxation energies, in eV", "methods_and_checks": ["DFT, in supercells of 120 to 224 sites, with the screened hybrid HSE06, r²SCAN with 1/ε∞ of exact exchange (DD-r²SCAN), the middle-range hybrid HISS and plain r²SCAN. Each has its own band edges and its own curves, along the line between the two charges' minima. A small v is a vacancy. These missed their lab check: 20 in HSE06, mostly in GaN, were too large by 0.17 eV on average (53% of their mean), as an offset and not a factor, though changes within a host were good to 28%."], "members": [{"member": "(+1/0)", "note": "Its own record has further notes. r²SCAN's rests on an extended curve.", "HSE06": 0.76, "DD-r²SCAN": 0.87, "HISS": 0.93, "r²SCAN": 0.56}, {"member": "(0/-1)", "note": "-1 is never the stable charge. Its own record has further notes. HSE06's, DD-r²SCAN's, HISS's and r²SCAN's rest on an extended curve.", "HSE06": 2.65, "DD-r²SCAN": 2.67, "HISS": 2.92, "r²SCAN": 2.64}, {"member": "(-1/-2)", "note": "-1 is never the stable charge. Its own record has further notes.", "HSE06": 1.25, "DD-r²SCAN": 1.34, "HISS": 1.41, "r²SCAN": 1.14}], "agreement": {"margin": 0.03, "all methods": {"on_each_member's_sign": {"agree": 3, "disagree": 0}, "on_each_pair's_order": {"agree": 3, "disagree": 0}}, "DD-r²SCAN against HSE06": {"on_each_member's_sign": {"agree": 3, "disagree": 0}, "on_each_pair's_order": {"agree": 3, "disagree": 0}, "mean_difference": 0.0733, "mean_absolute_difference_as_percent_of_the_mean_size": 4.7, "mean_absolute_difference_in_changes_between_members_as_percent_of_their_mean_size": 4.8}, "HISS against HSE06": {"on_each_member's_sign": {"agree": 3, "disagree": 0}, "on_each_pair's_order": {"agree": 3, "disagree": 0}, "mean_difference": 0.2, "mean_absolute_difference_as_percent_of_the_mean_size": 12.9, "mean_absolute_difference_in_changes_between_members_as_percent_of_their_mean_size": 5.8}, "r²SCAN against HSE06": {"on_each_member's_sign": {"agree": 3, "disagree": 0}, "on_each_pair's_order": {"agree": 3, "disagree": 0}, "mean_difference": -0.107, "mean_absolute_difference_as_percent_of_the_mean_size": 6.9, "mean_absolute_difference_in_changes_between_members_as_percent_of_their_mean_size": 10.1}}}, {"quantity": "the classical barrier to capturing an electron, in eV, where the level is in the gap and the curves give one under 2.5", "methods_and_checks": ["DFT, in supercells of 120 to 224 sites, with the screened hybrid HSE06, r²SCAN with 1/ε∞ of exact exchange (DD-r²SCAN), the middle-range hybrid HISS and plain r²SCAN. Each has its own band edges and its own curves, along the line between the two charges' minima. A small v is a vacancy. These missed their lab check: half of 16 in HSE06 were 0.12 to 2.3 eV where the measured activation energy is under 0.09, so a high one doesn't show that the real capture is slow."], "members": [{"member": "(+1/0)", "note": "Its own record has further notes. HSE06's is over 2.5."}, {"member": "(0/-1)", "note": "-1 is never the stable charge. Its own record has further notes. HSE06's, HISS's and r²SCAN's rest on an extended curve."}, {"member": "(-1/-2)", "note": "-1 is never the stable charge. Its own record has further notes."}]}, {"quantity": "the classical barrier to capturing a hole, in eV, where the level is in the gap and the curves give one under 2.5", "methods_and_checks": ["DFT, in supercells of 120 to 224 sites, with the screened hybrid HSE06, r²SCAN with 1/ε∞ of exact exchange (DD-r²SCAN), the middle-range hybrid HISS and plain r²SCAN. Each has its own band edges and its own curves, along the line between the two charges' minima. A small v is a vacancy. These missed their lab check: half of 16 in HSE06 were 0.12 to 2.3 eV where the measured activation energy is under 0.09, so a high one doesn't show that the real capture is slow."], "members": [{"member": "(+1/0)", "note": "Its own record has further notes. HSE06's and DD-r²SCAN's rest on an extended curve.", "HSE06": 0.02, "DD-r²SCAN": 0.01, "HISS": 0.0}, {"member": "(0/-1)", "note": "-1 is never the stable charge. Its own record has further notes."}, {"member": "(-1/-2)", "note": "-1 is never the stable charge. Its own record has further notes. HSE06's, DD-r²SCAN's, HISS's and r²SCAN's rest on an extended curve."}]}]}